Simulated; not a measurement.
{"series": "exchange with a surface group, as the crystal changes (reaction: AlCl₃(g) + H* → AlCl₂* + HCl(g); face: (000-1); cover of the other sites: H; at a surface N atom, with one top atom in four uncovered)", "what_changes": "the crystal", "about": "These values are gathered from the members' own records, and the series may have further members that aren't given here. A pair of members is compared in the methods that have both. The methods disagree on it if two put it in opposite orders, each by more than any stated margin, and it's otherwise too close to tell if one is within that margin. Signs are counted likewise. A percentage is null where the mean size is within the margin. Agreement between methods doesn't show that they're right.", "quantities": [{"quantity": "the adsorption energy, in eV", "methods_and_checks": ["Plane-wave PAW DFT on slabs in the DFT code, with no zero-point terms. A learned potential proposed the structures, r²SCAN+rVV10 converged them, and any other method is a single point on those. This sort of step hasn't been checked against measurements. Where 17 of our saddles' energies from the gas were set against experiments, mostly for small molecules on silicon and metals, r²SCAN+rVV10 was off by 0.38 eV on average (70% of their mean size), and too low in 16. On the same structures the error was 0.30 eV (55%) in rev-vdW-DF2, 0.28 eV (51%) in RPBE. RPBE has no dispersion term, so can put a state that dispersion binds, as it does a large adsorbed molecule, far too high. The methods' agreement is therefore also counted without it."], "members": [{"member": "GaN", "r²SCAN+rVV10": -3.53, "HSE06-D3(BJ)": -3.85, "rev-vdW-DF2": -3.25, "RPBE": -2.18, "ωB97M-V": -3.63}, {"member": "InN", "r²SCAN+rVV10": -3.79, "HSE06-D3(BJ)": -4.1, "rev-vdW-DF2": -3.42, "RPBE": -2.4}], "agreement": {"margin": 0.03, "all methods but RPBE": {"on_each_member's_sign": {"agree": 2, "disagree": 0}, "on_each_pair's_order": {"agree": 1, "disagree": 0}}, "all methods": {"on_each_member's_sign": {"agree": 2, "disagree": 0}, "on_each_pair's_order": {"agree": 1, "disagree": 0}}, "HSE06-D3(BJ) against r²SCAN+rVV10": {"on_each_member's_sign": {"agree": 2, "disagree": 0}, "on_each_pair's_order": {"agree": 1, "disagree": 0}, "mean_difference": -0.315, "mean_absolute_difference_as_percent_of_the_mean_size": 8.6, "mean_absolute_difference_in_changes_between_members_as_percent_of_their_mean_size": 3.8}, "rev-vdW-DF2 against r²SCAN+rVV10": {"on_each_member's_sign": {"agree": 2, "disagree": 0}, "on_each_pair's_order": {"agree": 1, "disagree": 0}, "mean_difference": 0.325, "mean_absolute_difference_as_percent_of_the_mean_size": 8.9, "mean_absolute_difference_in_changes_between_members_as_percent_of_their_mean_size": 34.6}, "RPBE against r²SCAN+rVV10": {"on_each_member's_sign": {"agree": 2, "disagree": 0}, "on_each_pair's_order": {"agree": 1, "disagree": 0}, "mean_difference": 1.37, "mean_absolute_difference_as_percent_of_the_mean_size": 37.4, "mean_absolute_difference_in_changes_between_members_as_percent_of_their_mean_size": 15.4}}}, {"quantity": "the reaction energy, in eV", "methods_and_checks": ["Plane-wave PAW DFT on slabs in the DFT code, with no zero-point terms. A learned potential proposed the structures, r²SCAN+rVV10 converged them, and any other method is a single point on those. This sort of step hasn't been checked against measurements. Where 17 of our saddles' energies from the gas were set against experiments, mostly for small molecules on silicon and metals, r²SCAN+rVV10 was off by 0.38 eV on average (70% of their mean size), and too low in 16. On the same structures the error was 0.30 eV (55%) in rev-vdW-DF2, 0.28 eV (51%) in RPBE. RPBE has no dispersion term, so can put a state that dispersion binds, as it does a large adsorbed molecule, far too high. The methods' agreement is therefore also counted without it."], "members": [{"member": "GaN", "r²SCAN+rVV10": -0.49, "HSE06-D3(BJ)": -0.76, "rev-vdW-DF2": -0.47, "RPBE": 0.09, "ωB97M-V": -0.55}, {"member": "InN", "r²SCAN+rVV10": -0.51, "HSE06-D3(BJ)": -0.7, "rev-vdW-DF2": -0.46, "RPBE": 0.11}], "agreement": {"margin": 0.03, "all methods but RPBE": {"on_each_member's_sign": {"agree": 2, "disagree": 0}, "on_each_pair's_order": {"agree": 0, "disagree": 0, "too_close_to_tell": 1}}, "all methods": {"on_each_member's_sign": {"agree": 0, "disagree": 2}, "on_each_pair's_order": {"agree": 0, "disagree": 0, "too_close_to_tell": 1}}, "HSE06-D3(BJ) against r²SCAN+rVV10": {"on_each_member's_sign": {"agree": 2, "disagree": 0}, "on_each_pair's_order": {"agree": 0, "disagree": 0, "too_close_to_tell": 1}, "mean_difference": -0.23, "mean_absolute_difference_as_percent_of_the_mean_size": 46.0, "mean_absolute_difference_in_changes_between_members_as_percent_of_their_mean_size": null}, "rev-vdW-DF2 against r²SCAN+rVV10": {"on_each_member's_sign": {"agree": 2, "disagree": 0}, "on_each_pair's_order": {"agree": 0, "disagree": 0, "too_close_to_tell": 1}, "mean_difference": 0.035, "mean_absolute_difference_as_percent_of_the_mean_size": 7.0, "mean_absolute_difference_in_changes_between_members_as_percent_of_their_mean_size": null}, "RPBE against r²SCAN+rVV10": {"on_each_member's_sign": {"agree": 0, "disagree": 2}, "on_each_pair's_order": {"agree": 0, "disagree": 0, "too_close_to_tell": 1}, "mean_difference": 0.6, "mean_absolute_difference_as_percent_of_the_mean_size": 120.0, "mean_absolute_difference_in_changes_between_members_as_percent_of_their_mean_size": null}}}]}